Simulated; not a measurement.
{"formula": "BaPd4Ag2", "space_group": "I4/mmm", "property": "electric field gradients and quadrupole couplings", "method": {"name": "r²SCAN", "program": "our DFT code", "known_error": "In our tests on 74 crystals, 83 quadrupole couplings of various elements lay typically 10% from the measured ones, and within 25% four times in five, though small ones can be far off."}, "notes": ["The gradients are for atoms at rest. Vzz is the tensor's principal value of largest size. A coupling is the size of eQVzz/h, for the isotope's tabulated quadrupole moment Q (Stone, IAEA, INDC(NDS)-0833, 2021).", "The gradient at Pd is what is left of large parts that cancel. In our repeats of gradients over 0.3 × 10²¹ V/m² that passed our other checks, our DFT code's and VASP's sizes differed by over a quarter at 3 of 36 sites of Pd and 12 of 55 of Pt."], "caution": "Some of these results are doubtful; see the notes after them.", "values": {"sites": {"Ba": {"Vzz_1e21_V_per_m2": -3.81, "asymmetry": 0.0, "Vzz_axis": "along c", "isotope": "137Ba", "quadrupole_coupling_size_MHz": 21.7, "highest_NQR_line_MHz": 10.9}, "Pd": {"Vzz_1e21_V_per_m2": -5.63, "asymmetry": 0.88, "isotope": "105Pd", "quadrupole_coupling_size_MHz": 89.8, "highest_NQR_line_MHz": 24.2}, "Ag": {"Vzz_1e21_V_per_m2": -1.52, "asymmetry": 0.0}}}, "structure": {"cell": {"a": 6.989, "c": 5.449}, "sites": [["Ba", "2a", 0, 0, 0], ["Pd", "8h", 0.303, 0.303, 0], ["Ag", "4d", 0, 0.5, 0.25]], "relaxed_in": "r²SCAN", "starting_structure": "a calculated one from the Alexandria database"}, "ground_state": {"method": "r²SCAN", "program": "our DFT code", "energy_above_hull_meV_per_atom": 89, "magnetic_order": "none"}, "notes_on_the_results": {"notes": ["At Pd and Ag, a coarser mesh of k-points may change the gradient by up to a quarter, or by 0.04 × 10²¹ V/m² where it is small.", "Where the asymmetry is near 1, Vzz's sign and axis say little."]}, "run_times": {"this_property": ["Our DFT code, r²SCAN single point with electric field gradients (7 atoms, 2,880 k-points): 11 s on 16 vCPUs (AMD EPYC).", "Our DFT code, r²SCAN single point with electric field gradients (7 atoms, 1,372 k-points): 28 s on 4 vCPUs (Intel Xeon).", "Together these used 4.8 vCPU-minutes."]}}